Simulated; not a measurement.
{"formula": "Ho3Au3Sb4", "space_group": "I-43d", "property": "phonon spectrum", "method": {"name": "harmonic phonons by finite displacements in r²SCAN", "program": "Our DFT code for the forces and phonopy 4.13 for the interpolation, with our own scripts for the force constants and sums", "known_error": "In our tests of r²SCAN on insulators without moments, the highest optical frequency at Γ, without any longitudinal shift, was typically 1.3% from the measured one (91 crystals) and the entropy at 298 K 1.2% (62), with nine in ten within about 6 and 4%, but one soft polar mode was 30% too low."}, "notes": ["The force constants are from frozen waves at 3 distinct wavevectors, on a superlattice that is at least 17 Å across.", "The LO–TO splitting is from Born charges and ε∞ found by perturbation theory in our DFT code with r²SCAN.", "The sums over the modes are given whether or not the crystal survives to each temperature, and leave out anharmonicity and thermal expansion.", "The sums also lack the part of the 4f electrons that are held in the core.", "An instability between the calculated wavevectors could be missed, as could a weak one to a uniform strain.", "The Debye temperature is that of a Debye spectrum with the same mean frequency, and can lie far from the usual one, which rests on the sound waves.", "The dispersion's lines are in the reciprocal axes of the conventional cell, and run from Γ up to the wave that doubles the primitive cell. A point with * is interpolated, which is least sure for the lowest branches, and can make a real mode imaginary. At ζ = 0 the longitudinal modes have their shift for that direction.", "Our tests of these vibrations against measurement had no crystal with a partly filled 4f shell in the core.", "The values leave out spin–orbit coupling.", "The remaining notes are on the crystal's structure and ground state.", "Ho is calculated as trivalent, with its 4f electrons held in the core, so their moment and levels are left out. Its PAW file is pslibrary's, regenerated with an added f projector that was set by agreement with VASP.", "The ground state's values with spin–orbit coupling are our DFT code's without it, plus the changes that VASP finds in r²SCAN, since our DFT code can't add it with our PAW files that hold 4f electrons in the core."], "caution": "The crystal's structure or ground state is in some doubt; see the notes after the results.", "values": {"has_imaginary_modes": false, "highest_frequency_cm-1": 176, "optical_frequencies_at_gamma_cm-1": [50, 50, 50, 51, 51, 51, 58, 58, 58, 61, 68, 68, 68, 68, 68, 73, 73, 89, 89, 89, 90, 90, 90, 96, 99, 99, 99, 101, 101, 101, 107, 107, 107, 110, 118, 118, 118, 119, 119, 119, 136, 144, 144, 144, 145, 145, 145, 149, 149, 153, 153, 153, 167, 167, 167, 176, 176], "frequencies_at_zone_boundary_cm-1": {"N": [38, 38, 41, 41, 48, 48, 51, 51, 58, 58, 62, 62, 66, 66, 68, 68, 68, 68, 77, 77, 85, 85, 88, 88, 93, 93, 95, 95, 99, 99, 100, 100, 101, 101, 106, 106, 109, 109, 120, 120, 124, 124, 126, 126, 140, 140, 144, 144, 146, 146, 150, 150, 151, 151, 162, 162, 171, 171, 175, 175], "H": [43, 43, 43, 43, 51, 51, 51, 51, 51, 51, 58, 58, 76, 76, 76, 76, 76, 76, 83, 83, 83, 83, 83, 83, 84, 84, 96, 96, 96, 96, 101, 101, 101, 101, 101, 101, 116, 116, 116, 116, 116, 116, 127, 127, 142, 142, 142, 142, 146, 146, 146, 146, 146, 146, 171, 171, 171, 171, 171, 171]}, "dispersion_cm-1": {"(ζ, 0, 0)": {"ζ = 0": [0, 0, 0, 50, 50, 51, 51, 51, 51, 58, 58, 59, 61, 68, 68, 68, 69, 69, 73, 73, 89, 89, 89, 90, 90, 90, 96, 99, 99, 101, 101, 101, 101, 107, 107, 110, 112, 118, 118, 118, 119, 119, 124, 136, 144, 144, 144, 145, 145, 145, 149, 149, 153, 153, 153, 167, 167, 168, 176, 176], "ζ = 1/2*": [30, 30, 46, 46, 49, 51, 51, 51, 54, 58, 61, 61, 63, 67, 68, 68, 71, 71, 73, 76, 85, 85, 88, 90, 90, 91, 95, 95, 98, 98, 100, 101, 101, 105, 105, 105, 111, 117, 117, 118, 120, 124, 124, 129, 141, 143, 143, 144, 144, 145, 147, 149, 149, 154, 158, 170, 170, 171, 173, 176], "ζ = 1": [43, 43, 43, 43, 51, 51, 51, 51, 51, 51, 58, 58, 76, 76, 76, 76, 76, 76, 83, 83, 83, 83, 83, 83, 84, 84, 96, 96, 96, 96, 101, 101, 101, 101, 101, 101, 116, 116, 116, 116, 116, 116, 127, 127, 142, 142, 142, 142, 146, 146, 146, 146, 146, 146, 171, 171, 171, 171, 171, 171]}, "(ζ, ζ, 0)": {"ζ = 0": [0, 0, 0, 50, 50, 51, 51, 51, 51, 58, 58, 59, 61, 68, 68, 68, 69, 69, 73, 73, 89, 89, 89, 90, 90, 90, 96, 99, 99, 101, 101, 101, 101, 107, 107, 110, 112, 118, 118, 118, 119, 119, 124, 136, 144, 144, 144, 145, 145, 145, 149, 149, 153, 153, 153, 167, 167, 168, 176, 176], "ζ = 1/4*": [22, 23, 41, 48, 48, 50, 50, 51, 52, 59, 61, 61, 62, 66, 66, 68, 68, 69, 73, 74, 88, 88, 88, 90, 90, 91, 97, 98, 98, 100, 100, 100, 101, 106, 106, 107, 110, 115, 119, 120, 121, 121, 123, 132, 143, 144, 144, 144, 145, 146, 148, 151, 152, 152, 153, 168, 169, 170, 175, 176], "ζ = 1/2": [38, 38, 41, 41, 48, 48, 51, 51, 58, 58, 62, 62, 66, 66, 68, 68, 68, 68, 77, 77, 85, 85, 88, 88, 93, 93, 95, 95, 99, 99, 100, 100, 101, 101, 106, 106, 109, 109, 120, 120, 124, 124, 126, 126, 140, 140, 144, 144, 146, 146, 150, 150, 151, 151, 162, 162, 171, 171, 175, 175]}, "(ζ, ζ, ζ)": {"ζ = 0": [0, 0, 0, 50, 50, 51, 51, 51, 51, 58, 58, 59, 61, 68, 68, 68, 69, 69, 73, 73, 89, 89, 89, 90, 90, 90, 96, 99, 99, 101, 101, 101, 101, 107, 107, 110, 112, 118, 118, 118, 119, 119, 124, 136, 144, 144, 144, 145, 145, 145, 149, 149, 153, 153, 153, 167, 167, 168, 176, 176], "ζ = 1/2*": [35, 35, 45, 45, 45, 45, 50, 50, 59, 59, 59, 59, 66, 66, 70, 70, 70, 70, 78, 78, 88, 88, 88, 88, 94, 94, 94, 94, 96, 96, 98, 98, 104, 104, 104, 104, 113, 113, 113, 113, 128, 128, 128, 128, 138, 138, 146, 146, 146, 146, 147, 147, 153, 153, 166, 166, 166, 166, 176, 176], "ζ = 1": [43, 43, 43, 43, 51, 51, 51, 51, 51, 51, 58, 58, 76, 76, 76, 76, 76, 76, 83, 83, 83, 83, 83, 83, 84, 84, 96, 96, 96, 96, 101, 101, 101, 101, 101, 101, 116, 116, 116, 116, 116, 116, 127, 127, 142, 142, 142, 142, 146, 146, 146, 146, 146, 146, 171, 171, 171, 171, 171, 171]}}, "density_of_states": {"bin_width_cm-1": 10, "percent_of_modes": [0, 0, 1, 2, 7, 8, 10, 6, 7, 12, 9, 5, 7, 1, 12, 5, 4, 5]}, "mean_frequency_cm-1": 102, "mean_frequency_by_element_cm-1": {"Ho": 87, "Au": 90, "Sb": 122}, "debye_temperature_of_the_mean_frequency_K": 196, "widest_gap_cm-1": 0, "zero_point_energy_meV_per_atom": 19.0, "vibrational_free_energy_meV_per_atom": {"50 K": 18, "100 K": 10, "200 K": -19, "298 K": -61, "600 K": -232, "1000 K": -519}, "vibrational_entropy_J_per_K_mol_atoms": {"50 K": 8.0, "100 K": 19.9, "200 K": 35.5, "298 K": 45.1, "600 K": 62.3, "1000 K": 75.0}, "isochoric_heat_capacity_J_per_K_mol_atoms": {"50 K": 13.2, "100 K": 20.6, "200 K": 23.7, "298 K": 24.4, "600 K": 24.8, "1000 K": 24.9}, "isochoric_specific_heat_at_298_K_J_per_g_K": 0.155, "mean_on_site_force_constant_N_per_m": {"Ho": 80, "Au": 114, "Sb": 117}, "rms_displacement_along_one_axis_at_298_K_Å": {"Ho": 0.094, "Au": 0.095, "Sb": 0.084}, "rms_displacement_along_one_axis_at_0_K_Å": {"Ho": 0.036, "Au": 0.035, "Sb": 0.036}}, "structure": {"cell": {"a": 9.854}, "sites": [["Ho", "12a", 0.375, 0, 0.25], ["Au", "12b", 0.875, 0, 0.25], ["Sb", "16c", 0.0878, 0.0878, 0.0878]], "relaxed_in": "r²SCAN", "starting_structure": "a calculated one from the Materials Project"}, "ground_state": {"method": "r²SCAN", "program": "our DFT code", "energy_above_hull_meV_per_atom": 0, "magnetic_order_without_4f_moments": "none"}, "notes_on_the_results": {"notes": ["The optical frequencies at Γ are without the shift of the longitudinal modes, which takes none above the highest.", "The zone's boundary is listed only where a wave doubles the cell. The softest mode there has 46% of its kinetic energy on Au, 34% on Ho and 19% on Sb, and moves the atoms mostly across the wavevector. Au moves furthest.", "The spectrum has no gap wider than 6 cm⁻¹.", "The remaining notes are on the crystal's structure and ground state.", "Without spin–orbit coupling, a narrow gap in r²SCAN of a compound of Sb, Te, Hg or Tl can be too wide as well as too narrow."]}, "run_times": {"this_property": ["Our DFT code, r²SCAN single point (20 atoms, 6×6×6 k-mesh): 64 s on 4 vCPUs (AMD EPYC).", "Our DFT code, r²SCAN single point, 24 runs: from 1.9 min (20 atoms, 6×6×6 k-mesh) to 6.3 min (40 atoms, 108 k-points) on 16 vCPUs (AMD EPYC), summing to 1.8 h.", "Our DFT code, r²SCAN DFPT permittivity and Born charges with their ground state (20 atoms, 4×4×4 k-mesh, 8×8×8 k-mesh for the field's response in a reduced basis): 5.0 min on 16 vCPUs (AMD EPYC).", "phonopy, phonon spectrum and thermal properties from given force constants (20 atoms): 3 s on 4 vCPUs (Intel Xeon).", "phonopy, phonon density of states from given force constants (20 atoms): 2 s on 4 vCPUs (Intel Xeon).", "phonopy, phonon dispersion from given force constants (20 atoms): 2 s on 4 vCPUs (Intel Xeon).", "Together these used 30 vCPU-hours."]}}